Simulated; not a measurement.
{"formula": "HgSiPH", "space_group": "P3m1", "property": "Bader charges", "method": {"name": "r²SCAN+rVV10, with Bader's analysis of the density", "program": "our DFT code", "known_error": "In our tests on over 100 crystals, our DFT code's and VASP's mean charges of an element differed by 0.01 e in the median, and by about 0.3 e at most, in perchlorates, where our DFT code's match a calculation with all the electrons."}, "notes": ["A Bader charge is not an oxidation state: in a salt it's usually smaller, and in an alloy it also counts how the atoms share the space.", "Our own script averages the atoms' charges, and gives any maximum of the density on a bond between two like atoms of a non-metal or metalloid to those atoms.", "The values leave out spin–orbit coupling.", "The remaining notes are on the crystal's structure and ground state.", "The gap in r²SCAN+rVV10 is typically 20 to 30% too narrow, by our tests."], "caution": "The crystal's structure or ground state is in some doubt; see the notes after the results.", "values": {"mean_charges_e": {"Hg": 0.01, "Si": 2.29, "P": -1.64, "H": -0.66}, "mean_basin_volumes_Å3": {"Hg": 34.1, "Si": 8.2, "P": 28.7, "H": 11.9}}, "structure": {"cell": {"a": 3.49, "c": 7.856}, "sites": [["Hg", "1a", 0, 0, 0], ["Si", "1b", "1/3", "2/3", 0.4833], ["P", "1c", "2/3", "1/3", 0.609], ["H", "1b", "1/3", "2/3", 0.2934]], "relaxed_in": "r²SCAN+rVV10", "starting_structure": "a calculated one from the Alexandria database"}, "ground_state": {"method": "r²SCAN+rVV10", "program": "our DFT code", "energy_above_hull_meV_per_atom": 61, "magnetic_order": "none"}, "notes_on_the_results": {"notes": ["The remaining notes are on the crystal's structure and ground state.", "The crystal's relaxation moved far from the starting structure.", "The crystal's relaxation began in space group Cm with 4 atoms in the primitive cell, and ended within 0.03 Å of the higher symmetry of space group P3m1."]}, "run_times": {"this_property": ["Our DFT code, r²SCAN+rVV10 single point with Bader charges (4 atoms, 432 k-points): 13 s on 4 vCPUs (Intel Xeon)."]}}